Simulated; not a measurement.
{"material": "amorphous Nd₂O₃ on monolayer MoSe₂", "family": "amorphous insulators on monolayer channels", "design": {"channel": "MoSe2", "host": "Nd", "guest": null, "share": 0.4, "nitrogen": 0}, "what": "one periodic stack of partly crystallised Nd₂O₃ and monolayer MoSe₂, with two interfaces", "formula": "Mo12Nd44H8O70Se24", "method": "A stack is periodic, with one perfect trigonal prismatic sheet of 12 formula units between the two faces of a film of the insulator. The film was melted and quenched alone by the learned potential PET-MAD, with every mass set to 25 u, and four hydrogens on each face, which extra anions balance (two H₂O in an oxide). Restraints kept it within 21 Å, the anions apart, and each hydrogen on an anion near its face. That potential, with D3's dispersion, laid the sheet on the film and set the stack's height. Then r²SCAN+rVV10 relaxed its atoms for up to about eight steps at Γ, and r²SCAN at one other k-point lined up the sheet and the film's middle by the potentials at their atoms. The insulator's edges are medians over 6 cells of the glass alone, which PET-MAD quenched and r²SCAN relaxed. They are from PBE0 with 1/ε∞ of exact exchange, in one snapshot of PET-MAD's zero-point and 300 K vibrations. The sheet is cut from the 2H crystal, as r²SCAN+rVV10 relaxes that. Its edges are the free sheet's in HSE06, each moved as spin–orbit coupling moves r²SCAN's. The code is our DFT code, but for the crystal, the spin–orbit shifts and the glass's ε∞, which are VASP's.", "check_against_measurements": {"summary": "This method failed its check, against 20 barriers for holes by photoemission on MoS₂ and WS₂ of one or more layers. A change of insulator was 1.31 eV off (root mean square), where 0.5 was allowed and predicting no change gives 1.28. The values were 1.0 eV off, and the worst, one each of TiO₂ and ZnO, 2.5 eV. Three changes of channel on silica were 0.95 eV off, against 0.57. Six conduction edges by internal photoemission were from 0.4 eV too low to 1.4 eV too high. These figures are from before hydrogen was tethered to the anions in the melt. The channel's gap, which the barrier for electrons subtracts, is unchecked, as are the density, the permittivity and the bonds.", "properties": {}}, "known_limit": "Where our DFT code holds a lanthanide's 4f shell in the core, it uses pslibrary's PAW files with an added f projector. That projector was set by agreement with VASP, so a repeat in VASP isn't wholly independent.", "caveats": ["The barriers rest on the dipoles of the film's faces, which the potential and the assumed amount of hydrogen set, and the standard errors leave that out. The potential feels no long-range field, and nothing keeps a film unpolarised. So a stack's barriers are for the film's middle, between faces whose own can differ by 2 eV. An insulator that is grown on a sheet may meet it quite differently, and its screening of the sheet's gap isn't included.", "A stack has a gap if r²SCAN gives it over 0.3 eV at its one k-point. The others are averaged in, and the mean is unsound if they are the majority.", "The learned potential treated Nd as La. DFT has Nd with its 4f shell in the core, so the edges leave out any 4f levels.", "By our own rule, a cell is partly crystallised if its cations' strongest Bragg peak is over half a perfect crystal's. Glassy ones have 0.15 to 0.4 of it, and some lie between.", "The hybrid's gaps of these glasses can miss those of real films by about 2 eV either way. Silica's is 9.9 eV against a measured 8.9 (Afanas'ev and Stesmans, 2000).", "The quick quench leaves defects in some films, such as molecules of water, or silicon with under four anions."], "caution": "Some of these results are doubtful; see the notes after them.", "this_stack": {"electron_barrier_ev": 3.424, "hole_barrier_ev": -0.271, "r2scan_gap_at_one_k_point_ev": 0.587}, "mean_of_all_stacks": {"electron_barrier_ev": 3.216, "hole_barrier_ev": -0.063, "percent_with_a_gap": 87.5}, "partly_crystallised": true, "strongest_bragg_peak_of_the_cations": 0.522, "closest_pair_across_without_hydrogen": {"atoms": "Se–O", "angstrom": 2.96}, "hydrogens_on_no_anion": 0, "oxygens_with_two_or_more_hydrogens": 0, "quench_ps": 15.6, "structure_from_learned_potential": {"lattice_angstrom": [[11.46, 0.0, 0.0], [-5.73, 9.924, 0.0], [0.0, 0.0, 25.406]], "sites_fractional": [["Mo", 0.1753, 0.6792, 0.0564], ["Se", 0.8384, 0.3455, 0.9915], ["Se", 0.84, 0.3442, 0.1217], ["Mo", 0.3407, 0.0133, 0.0563], ["Se", 0.0053, 0.6791, 0.9949], ["Se", 0.008, 0.6806, 0.1211], ["Mo", 0.1727, 0.179, 0.0558], ["Se", 0.8404, 0.8457, 0.991], ["Se", 0.8392, 0.8469, 0.1224], ["Mo", 0.3377, 0.5114, 0.0553], ["Se", 0.0056, 0.1793, 0.9908], ["Se", 0.0066, 0.18, 0.1206], ["Mo", 0.5062, 0.847, 0.0557], ["Se", 0.1714, 0.5126, 0.9899], ["Se", 0.1733, 0.5121, 0.1215], ["Mo", 0.5068, 0.3449, 0.0568], ["Se", 0.1733, 0.0117, 0.9912], ["Se", 0.1737, 0.0143, 0.1213], ["Mo", 0.675, 0.6795, 0.0565], ["Se", 0.3405, 0.3452, 0.9908], ["Se", 0.3386, 0.3461, 0.1205], ["Mo", 0.8393, 0.0118, 0.0562], ["Se", 0.5073, 0.6799, 0.9914], ["Se", 0.5048, 0.678, 0.1194], ["Mo", 0.6718, 0.1785, 0.0566], ["Se", 0.3391, 0.8463, 0.9905], ["Se", 0.3396, 0.8455, 0.1208], ["Mo", 0.8378, 0.5102, 0.0577], ["Se", 0.5069, 0.1797, 0.9907], ["Se", 0.5059, 0.179, 0.122], ["Mo", 0.006, 0.8487, 0.0574], ["Se", 0.6746, 0.511, 0.9924], ["Se", 0.6721, 0.5121, 0.1226], ["Mo", 0.0065, 0.3463, 0.0559], ["Se", 0.6731, 0.0132, 0.991], ["Se", 0.6724, 0.0115, 0.1212], ["O", 0.7596, 0.9928, 0.3498], ["Nd", 0.9117, 0.7491, 0.7477], ["Nd", 0.6167, 0.7868, 0.7209], ["Nd", 0.6607, 0.9546, 0.5382], ["O", 0.4409, 0.8345, 0.5464], ["O", 0.1574, 0.5851, 0.6698], ["O", 0.4368, 0.5478, 0.7085], ["Nd", 0.8788, 0.061, 0.655], ["O", 0.2932, 0.9189, 0.6167], ["O", 0.8228, 0.8358, 0.509], ["O", 0.6342, 0.1721, 0.3486], ["Nd", 0.3604, 0.6642, 0.4774], ["O", 0.2889, 0.2867, 0.7783], ["Nd", 0.6595, 0.6503, 0.4576], ["O", 0.5347, 0.7536, 0.8091], ["O", 0.178, 0.2833, 0.5118], ["O", 0.1894, 0.6983, 0.2616], ["Nd", 0.9378, 0.4612, 0.4442], ["Nd", 0.0665, 0.359, 0.566], ["O", 0.0137, 0.3516, 0.2484], ["O", 0.942, 0.0833, 0.2576], ["O", 0.9173, 0.2822, 0.7814], ["O", 0.4239, 0.4997, 0.4318], ["Nd", 0.6929, 0.1096, 0.7964], ["O", 0.983, 0.2953, 0.6529], ["Nd", 0.8283, 0.0195, 0.4322], ["O", 0.5203, 0.6151, 0.5397], ["O", 0.329, 0.0928, 0.4542], ["Nd", 0.8579, 0.2267, 0.319], ["O", 0.1647, 0.3414, 0.8656], ["O", 0.4512, 0.9886, 0.7677], ["O", 0.1261, 0.833, 0.7136], ["Nd", 0.1994, 0.3832, 0.7006], ["O", 0.8294, 0.9002, 0.7765], ["O", 0.8653, 0.73, 0.8464], ["O", 0.5687, 0.5552, 0.8828], ["O", 0.6104, 0.1102, 0.5864], ["Nd", 0.4039, 0.5062, 0.8096], ["O", 0.2663, 0.1278, 0.5739], ["Nd", 0.5648, 0.429, 0.6982], ["O", 0.4169, 0.7234, 0.3318], ["Nd", 0.1877, 0.2911, 0.2497], ["O", 0.0408, 0.0543, 0.4366], ["O", 0.7243, 0.3714, 0.2531], ["Nd", 0.4589, 0.5286, 0.3366], ["O", 0.5972, 0.4635, 0.6082], ["O", 0.643, 0.775, 0.2412], ["O", 0.7062, 0.687, 0.3644], ["O", 0.6093, 0.2483, 0.8228], ["Nd", 0.9806, 0.5249, 0.2379], ["O", 0.737, 0.4727, 0.4328], ["O", 0.7045, 0.039, 0.7126], ["O", 0.9502, 0.5582, 0.8867], ["Nd", 0.1829, 0.6538, 0.3572], ["Nd", 0.0665, 0.7913, 0.8804], ["O", 0.8955, 0.5704, 0.6313], ["O", 0.2358, 0.3393, 0.3351], ["O", 0.9192, 0.4322, 0.5326], ["Nd", 0.3993, 0.3639, 0.5498], ["O", 0.5426, 0.3737, 0.3411], ["O", 0.0208, 0.6841, 0.4022], ["Nd", 0.4078, 0.7304, 0.2418], ["O", 0.5436, 0.2828, 0.5206], ["Nd", 0.1566, 0.9296, 0.4033], ["Nd", 0.0518, 0.0376, 0.5313], ["O", 0.9193, 0.5531, 0.7754], ["Nd", 0.8352, 0.8615, 0.2997], ["O", 0.316, 0.8083, 0.4261], ["Nd", 0.1706, 0.9115, 0.2629], ["O", 0.1413, 0.9906, 0.8269], ["Nd", 0.5533, 0.2506, 0.4276], ["O", 0.6704, 0.8452, 0.6203], ["O", 0.7377, 0.6815, 0.6888], ["O", 0.599, 0.8246, 0.4484], ["O", 0.9456, 0.4639, 0.3332], ["O", 0.4654, 0.9801, 0.2399], ["O", 0.9341, 0.2465, 0.4086], ["O", 0.6882, 0.3043, 0.6783], ["O", 0.0549, 0.9441, 0.3266], ["Nd", 0.7336, 0.4792, 0.8463], ["Nd", 0.5182, 0.939, 0.3818], ["Nd", 0.377, 0.1323, 0.7929], ["O", 0.8317, 0.057, 0.8643], ["Nd", 0.7194, 0.3535, 0.582], ["Nd", 0.5199, 0.0494, 0.6719], ["Nd", 0.1131, 0.6926, 0.6049], ["O", 0.2763, 0.4112, 0.6155], ["O", 0.0698, 0.1292, 0.7088], ["Nd", 0.4065, 0.0351, 0.5333], ["O", 0.9063, 0.1124, 0.5602], ["Nd", 0.0501, 0.1242, 0.8009], ["O", 0.215, 0.5925, 0.5549], ["Nd", 0.4055, 0.6602, 0.6126], ["Nd", 0.1733, 0.3055, 0.4204], ["O", 0.3178, 0.9665, 0.3343], ["Nd", 0.1943, 0.0315, 0.6593], ["Nd", 0.7632, 0.709, 0.5983], ["O", 0.6048, 0.0792, 0.4625], ["O", 0.3665, 0.5138, 0.2497], ["O", 0.2155, 0.5264, 0.7754], ["O", 0.2861, 0.1442, 0.2468], ["Nd", 0.7884, 0.5409, 0.3399], ["Nd", 0.0491, 0.4646, 0.8377], ["O", 0.6212, 0.524, 0.7825], ["O", 0.2212, 0.7327, 0.8422], ["O", 0.4044, 0.1731, 0.7029], ["Nd", 0.7195, 0.8084, 0.8571], ["O", 0.9161, 0.6915, 0.2706], ["Nd", 0.9085, 0.4239, 0.7022], ["O", 0.1619, 0.5099, 0.4283], ["O", 0.9762, 0.9196, 0.6167], ["O", 0.4392, 0.8087, 0.6837], ["Nd", 0.2668, 0.7488, 0.7418], ["Nd", 0.4891, 0.1898, 0.2853], ["H", 0.6502, 0.7282, 0.2111], ["H", 0.7003, 0.4011, 0.2214], ["H", 0.9032, 0.0934, 0.2255], ["H", 0.5081, 0.0099, 0.206], ["H", 0.8479, 0.1001, 0.8982], ["H", 0.5381, 0.5401, 0.9187], ["H", 0.1706, 0.3179, 0.9015], ["H", 0.3129, 0.7646, 0.853]]}, "structure_after_r2scan": {"lattice_angstrom": [[11.46, 0.0, 0.0], [-5.73, 9.924, 0.0], [0.0, 0.0, 25.406]], "sites_fractional": [["Mo", 0.1417, 0.6564, 0.0596], ["Se", 0.808, 0.3236, 0.994], ["Se", 0.8101, 0.3233, 0.1257], ["Mo", 0.3087, 0.9904, 0.061], ["Se", 0.975, 0.6578, 0.995], ["Se", 0.976, 0.656, 0.1262], ["Mo", 0.1414, 0.1564, 0.0603], ["Se", 0.8085, 0.8227, 0.9947], ["Se", 0.8078, 0.8235, 0.1266], ["Mo", 0.3069, 0.4888, 0.0597], ["Se", 0.9749, 0.1558, 0.9945], ["Se", 0.975, 0.1584, 0.125], ["Mo", 0.4756, 0.8236, 0.0598], ["Se", 0.1416, 0.4907, 0.9935], ["Se", 0.1411, 0.4896, 0.1255], ["Mo", 0.474, 0.322, 0.0611], ["Se", 0.141, 0.9881, 0.9952], ["Se", 0.1416, 0.9904, 0.1267], ["Mo", 0.6421, 0.6567, 0.0606], ["Se", 0.3084, 0.3221, 0.9948], ["Se", 0.3071, 0.3233, 0.1263], ["Mo", 0.8085, 0.9896, 0.0602], ["Se", 0.475, 0.6561, 0.9947], ["Se", 0.4729, 0.655, 0.1249], ["Mo", 0.6418, 0.1568, 0.0603], ["Se", 0.3085, 0.8245, 0.9945], ["Se", 0.3083, 0.8224, 0.1255], ["Mo", 0.8095, 0.4899, 0.0603], ["Se", 0.4746, 0.1565, 0.9953], ["Se", 0.4754, 0.1564, 0.1268], ["Mo", 0.9743, 0.823, 0.0614], ["Se", 0.6415, 0.4879, 0.996], ["Se", 0.6425, 0.4898, 0.1263], ["Mo", 0.9753, 0.324, 0.0591], ["Se", 0.6424, 0.9906, 0.9945], ["Se", 0.6422, 0.9896, 0.1255], ["O", 0.7628, 0.997, 0.3423], ["Nd", 0.9266, 0.7447, 0.7372], ["Nd", 0.6416, 0.8035, 0.7113], ["Nd", 0.6797, 0.9746, 0.5344], ["O", 0.4586, 0.8459, 0.5441], ["O", 0.1724, 0.5869, 0.6768], ["O", 0.4609, 0.5565, 0.7078], ["Nd", 0.9046, 0.0776, 0.6537], ["O", 0.3244, 0.9441, 0.6177], ["O", 0.8342, 0.8514, 0.5031], ["O", 0.6217, 0.1703, 0.3539], ["Nd", 0.3614, 0.6738, 0.4791], ["O", 0.3063, 0.2995, 0.787], ["Nd", 0.6546, 0.6581, 0.4555], ["O", 0.5678, 0.7738, 0.7992], ["O", 0.1922, 0.3044, 0.5131], ["O", 0.1756, 0.7068, 0.2652], ["Nd", 0.9395, 0.4804, 0.4443], ["Nd", 0.0812, 0.3782, 0.567], ["O", 0.9892, 0.3256, 0.2552], ["O", 0.9704, 0.0412, 0.2441], ["O", 0.93, 0.2938, 0.776], ["O", 0.4177, 0.5161, 0.4292], ["Nd", 0.7089, 0.1168, 0.7908], ["O", 0.0041, 0.3092, 0.6521], ["Nd", 0.8529, 0.0111, 0.4231], ["O", 0.5225, 0.6203, 0.5325], ["O", 0.3366, 0.0967, 0.4564], ["Nd", 0.8409, 0.2297, 0.327], ["O", 0.0921, 0.2898, 0.8674], ["O", 0.4698, 0.9998, 0.7636], ["O", 0.1452, 0.8319, 0.7056], ["Nd", 0.2192, 0.4015, 0.6988], ["O", 0.8635, 0.9098, 0.7639], ["O", 0.9007, 0.7433, 0.8362], ["O", 0.6124, 0.5838, 0.8756], ["O", 0.6263, 0.1205, 0.584], ["Nd", 0.4492, 0.53, 0.7986], ["O", 0.275, 0.1413, 0.5743], ["Nd", 0.5903, 0.4452, 0.6889], ["O", 0.412, 0.7271, 0.3346], ["Nd", 0.176, 0.2842, 0.2562], ["O", 0.0682, 0.0767, 0.4397], ["O", 0.7159, 0.3589, 0.2592], ["Nd", 0.4432, 0.5249, 0.3383], ["O", 0.6221, 0.486, 0.6009], ["O", 0.6201, 0.7648, 0.2355], ["O", 0.6832, 0.6757, 0.3593], ["O", 0.6319, 0.2609, 0.8204], ["Nd", 0.9732, 0.5207, 0.2503], ["O", 0.7335, 0.482, 0.4302], ["O", 0.7235, 0.0476, 0.7074], ["O", 0.971, 0.5628, 0.8862], ["Nd", 0.1881, 0.6763, 0.3633], ["Nd", 0.0905, 0.8007, 0.8743], ["O", 0.9168, 0.5817, 0.6344], ["O", 0.2317, 0.3293, 0.3385], ["O", 0.9187, 0.4218, 0.5294], ["Nd", 0.4089, 0.3735, 0.5502], ["O", 0.5248, 0.3667, 0.3384], ["O", 0.0396, 0.7056, 0.4153], ["Nd", 0.3931, 0.7366, 0.2491], ["O", 0.55, 0.2883, 0.5212], ["Nd", 0.1594, 0.9417, 0.4075], ["Nd", 0.0674, 0.0615, 0.5323], ["O", 0.9435, 0.5577, 0.7735], ["Nd", 0.8079, 0.8441, 0.2961], ["O", 0.3291, 0.8219, 0.4273], ["Nd", 0.1301, 0.9119, 0.27], ["O", 0.1771, 0.0068, 0.8265], ["Nd", 0.5521, 0.2505, 0.4311], ["O", 0.6863, 0.855, 0.6147], ["O", 0.7537, 0.693, 0.6814], ["O", 0.618, 0.8436, 0.4457], ["O", 0.9388, 0.4751, 0.3388], ["O", 0.494, 0.989, 0.2439], ["O", 0.9314, 0.2397, 0.4091], ["O", 0.7008, 0.3125, 0.6732], ["O", 0.0153, 0.9272, 0.3375], ["Nd", 0.7655, 0.4931, 0.8373], ["Nd", 0.5329, 0.9446, 0.3877], ["Nd", 0.4056, 0.1524, 0.7892], ["O", 0.8223, 0.0502, 0.8581], ["Nd", 0.7285, 0.3577, 0.5793], ["Nd", 0.5348, 0.0596, 0.6689], ["Nd", 0.1394, 0.7147, 0.6181], ["O", 0.2988, 0.4333, 0.6148], ["O", 0.1029, 0.1535, 0.7055], ["Nd", 0.4213, 0.0435, 0.5338], ["O", 0.9232, 0.128, 0.5628], ["Nd", 0.0783, 0.1313, 0.796], ["O", 0.2239, 0.6133, 0.5579], ["Nd", 0.4255, 0.6774, 0.6072], ["Nd", 0.1694, 0.3215, 0.4236], ["O", 0.294, 0.9682, 0.3325], ["Nd", 0.2149, 0.0473, 0.6569], ["Nd", 0.7844, 0.7289, 0.5929], ["O", 0.6, 0.0846, 0.4649], ["O", 0.345, 0.5142, 0.2498], ["O", 0.2529, 0.5423, 0.7785], ["O", 0.2733, 0.1378, 0.2463], ["Nd", 0.7548, 0.5228, 0.3393], ["Nd", 0.066, 0.4708, 0.8294], ["O", 0.6591, 0.5411, 0.7733], ["O", 0.2408, 0.7446, 0.8394], ["O", 0.4214, 0.1929, 0.7006], ["Nd", 0.7547, 0.8235, 0.8423], ["O", 0.8902, 0.6818, 0.2697], ["Nd", 0.9205, 0.4259, 0.6985], ["O", 0.1602, 0.5225, 0.4285], ["O", 0.9948, 0.9317, 0.6151], ["O", 0.4552, 0.8164, 0.6799], ["Nd", 0.2947, 0.7602, 0.742], ["Nd", 0.4673, 0.1712, 0.2902], ["H", 0.5925, 0.6757, 0.2221], ["H", 0.6919, 0.392, 0.2284], ["H", 0.9165, 0.0665, 0.2229], ["H", 0.573, 0.0267, 0.2218], ["H", 0.8837, 0.1258, 0.8796], ["H", 0.5829, 0.5718, 0.9117], ["H", 0.1668, 0.3096, 0.8905], ["H", 0.3332, 0.78, 0.8502]]}, "definitions": "The barrier for holes is the channel's valence edge less the insulator's, and that for electrons is the insulator's conduction edge less the channel's. By our own rule, the glass's valence edge passes over one filled level for every 20 anions, which in oxides usually puts it 0.2 to 0.7 eV under the highest, and with nitrogen can put it further. Its conduction edge passes over up to as many empty levels that are spread over fewer than ten atoms.", "notes_on_the_results": {"caveats": ["Half or more of this design's stacks partly crystallised, so its mean barriers aren't those of a wholly amorphous insulator."]}, "run_times": ["r²SCAN and HSE06 on the channel in our DFT code, 2 runs (3 to 12 atoms): 10 to 58 s each on 16 vCPUs (AMD EPYC).", "melt, quench and vibrations of the glass with PET-MAD, 6 runs (95 atoms): 1,860 to 2,078 s each on 4 vCPUs (AMD EPYC).", "r²SCAN relaxation of the glass in our DFT code, 6 runs (95 atoms): 143 to 691 s each on 16 vCPUs (AMD EPYC, Intel Xeon).", "levels of the glass in our DFT code, once with HSE06 and twice with dielectric-dependent PBE0, 6 runs (95 atoms): 255 to 420 s each on 16 vCPUs (AMD EPYC, Intel Xeon).", "melt and quench of the film with PET-MAD, 16 runs (122 atoms): 848 to 1,740 s each on 4 vCPUs (AMD EPYC, Intel Xeon).", "relaxation of the sheet on the film with PET-MAD and D3, 16 runs (158 atoms): 372 to 625 s each on 4 vCPUs (AMD EPYC).", "r²SCAN+rVV10 relaxation of the stack in our DFT code, 16 runs (158 atoms): 96 to 203 s each on 16 vCPUs (AMD EPYC, Intel Xeon)."]}